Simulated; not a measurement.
{"formula": "Au7Ga3", "space_group": "P6_3mc", "property": "optical response and colour of a metal", "method": {"name": "r²SCAN", "program": "dft", "known_error": "In our tests on 21 metals, its reflectance near 633 nm missed the measured one by 4 percentage points in the median, but by 19 to 28 in copper, TiN and AuAl₂, and in an earlier test by 38 in VN."}, "notes": ["The spectrum is that of independent particles, without local fields or spin–orbit coupling. The free electrons' damping isn't calculated, but taken as 0.1 eV. The transitions between bands are smeared by 0.1 eV, and their lifetimes, which would smooth peaks and dips, are left out.", "A reflectance is a flat surface's at normal incidence, and the colour is that of its mirror reflection in daylight. They and ε are means over polarisations. The film is free-standing and has that mean ε, and the sunlight is AM1.5G. The sphere is far smaller than the wavelength, and a value for a range is a mean over photon energy.", "r²SCAN puts the filled d bands of Au too high, so any transitions from them begin too low, in a true metal by some tenths of an eV.", "The lowest plasmon is taken as the first energy at which ε₁ rises through zero with an ε₂ under 2, or under 5 if that zero is sharp."], "structure": {"cell": {"a": 8.372, "c": 5.913}, "sites": [["Au", "2b", "1/3", "2/3", 0], ["Au", "6c", 0.1113, 0.8887, 0.3042], ["Au", "6c", 0.4664, 0.5336, 0.3575], ["Ga", "6c", 0.2042, 0.7958, 0.69]], "relaxed_in": "r²SCAN", "starting_structure": "a calculated one from the Alexandria database"}, "values": {"unscreened_plasma_energy_of_free_electrons_eV": 4.98, "least_unscreened_plasma_energy_over_polarisations_eV": 4.22, "polarisation_of_plasmon_and_onset": "across c", "lowest_plasmon_eV": null, "interband_onset_eV": null, "reflectance_percent": {"450 nm": 66, "550 nm": 70, "633 nm": 71, "650 nm": 71}, "permittivity_at_633_nm": {"ε1": -16, "ε2": 25}, "interband_ε2": {"0.5 eV": 96, "0.75 eV": 56, "1 eV": 47, "1.25 eV": 41, "1.5 eV": 35, "2 eV": 24, "3 eV": 9.5, "5 eV": 5.0}, "plasmonic_quality_−ε1/ε2_at_633_nm": 0.63, "colour_CIELAB": {"L*": 87, "a*": -1, "b*": 3, "C*": 3}, "sunlight_absorbed_by_an_opaque_piece_percent": 29, "daylight_through_a_10_nm_film_percent": 19, "width_of_hyperbolic_range_eV": 0.0, "absorption_of_a_small_sphere_in_water_um2_per_um3": {"400 to 700 nm": 15, "700 to 1350 nm": 3.4}, "mean_interband_ε2_from_800_to_2500_nm": 50}, "ground_state": {"method": "r²SCAN", "program": "dft", "energy_above_hull_meV_per_atom": 27, "magnetic_order": "none"}, "notes_on_the_results": {"notes": ["The free electrons' plasma energy is 4.98 eV (5.3 across c and 4.2 along c). The plasmon is given for light polarised across c, where the crystal conducts best. That polarisation's ε₁ first rises through zero at 10.38 eV, but with an ε₂ of 2.1 that is too damped to count as a plasmon. With such a loss a zero counts only if its width is under a fifth of its energy, and this one's width is more than that energy. That polarisation has no plasmon up to 22 eV.", "For light polarised across c, the ε₂ of the transitions between bands is already over 1 at 0.3 eV, the lowest energy that is looked at, so no onset is given.", "At 633 nm, depending on the polarisation, it reflects 71% across c and 69% along c, a contrast of 2 points.", "The absorption of a small sphere of it in water has no strong, clear peak between 0.5 and 5 eV, but rises to 90 μm² per μm³ by 5 eV. The sphere's plasmon needs ε₁ near −3.5 and a small ε₂."]}, "run_times": {"this_property": ["r²SCAN single point with independent-particle optics (20 atoms, 216 k-points, 279 bands, k·p interpolation between the k-points): 5.1 min on 4 vCPUs (Intel Xeon)."]}}